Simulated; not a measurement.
{"formula": "Ca4Si2O7F2", "space_group": "P2_1/c", "property": "electric field gradients and quadrupole couplings", "method": {"name": "r²SCAN", "program": "dft", "known_error": "In our tests on 74 crystals, 83 quadrupole couplings of various elements lay typically 10% from the measured ones, and within 25% four times in five, though small ones can be far off."}, "notes": ["The gradients are for atoms at rest. Vzz is the tensor's principal value of largest size. A coupling is the size of eQVzz/h, for the isotope's tabulated quadrupole moment Q (Stone, IAEA, INDC(NDS)-0833, 2021). A site's number counts its element's sites in the structure's order.", "The remaining notes are on the crystal's structure and ground state.", "The gap in r²SCAN is typically 20 to 30% too narrow, by our tests."], "caution": "Some of these results are doubtful; see the notes after them.", "values": {"sites": {"Ca1": {"Vzz_1e21_V_per_m2": 3.47, "asymmetry": 0.61, "isotope": "43Ca", "quadrupole_coupling_size_MHz": 3.42, "highest_NQR_line_MHz": 0.705}, "Ca2": {"Vzz_1e21_V_per_m2": 2.43, "asymmetry": 0.25, "isotope": "43Ca", "quadrupole_coupling_size_MHz": 2.39, "highest_NQR_line_MHz": 0.51}, "Ca3": {"Vzz_1e21_V_per_m2": -2.48, "asymmetry": 0.43, "isotope": "43Ca", "quadrupole_coupling_size_MHz": 2.45, "highest_NQR_line_MHz": 0.514}, "Ca4": {"Vzz_1e21_V_per_m2": 2.86, "asymmetry": 0.25, "isotope": "43Ca", "quadrupole_coupling_size_MHz": 2.82, "highest_NQR_line_MHz": 0.601}, "Si1": {"Vzz_1e21_V_per_m2": 4.27, "asymmetry": 0.35}, "Si2": {"Vzz_1e21_V_per_m2": 4.42, "asymmetry": 0.26}, "O1": {"Vzz_1e21_V_per_m2": 3.82, "asymmetry": 0.23, "Vzz_axis": "at 13° to its shortest bond (to Si)", "isotope": "17O", "quadrupole_coupling_size_MHz": 2.36, "highest_NQR_line_MHz": 0.702}, "O2": {"Vzz_1e21_V_per_m2": 3.21, "asymmetry": 0.11, "Vzz_axis": "towards a neighbouring Si", "isotope": "17O", "quadrupole_coupling_size_MHz": 1.99, "highest_NQR_line_MHz": 0.594}, "O3": {"Vzz_1e21_V_per_m2": 4.02, "asymmetry": 0.2, "Vzz_axis": "at 12° to its shortest bond (to Si)", "isotope": "17O", "quadrupole_coupling_size_MHz": 2.49, "highest_NQR_line_MHz": 0.74}, "O4": {"Vzz_1e21_V_per_m2": 3.8, "asymmetry": 0.2, "Vzz_axis": "at 13° to its shortest bond (to Si)", "isotope": "17O", "quadrupole_coupling_size_MHz": 2.35, "highest_NQR_line_MHz": 0.7}, "O5": {"Vzz_1e21_V_per_m2": 3.28, "asymmetry": 0.12, "Vzz_axis": "towards a neighbouring Si", "isotope": "17O", "quadrupole_coupling_size_MHz": 2.03, "highest_NQR_line_MHz": 0.607}, "O6": {"Vzz_1e21_V_per_m2": 4.42, "asymmetry": 0.06, "Vzz_axis": "at 12° to its shortest bond (to Si)", "isotope": "17O", "quadrupole_coupling_size_MHz": 2.74, "highest_NQR_line_MHz": 0.82}, "O7": {"Vzz_1e21_V_per_m2": 7.02, "asymmetry": 0.34, "Vzz_axis": "along a", "isotope": "17O", "quadrupole_coupling_size_MHz": 4.34, "highest_NQR_line_MHz": 1.28}, "F1": {"Vzz_1e21_V_per_m2": -0.71, "asymmetry": 0.4}, "F2": {"Vzz_1e21_V_per_m2": 0.78, "asymmetry": 0.92}}}, "structure": {"cell": {"a": 7.524, "b": 10.527, "c": 10.88, "beta": 109.5}, "sites": [["Ca", "4e", 0.0296, 0.0847, 0.3159], ["Ca", "4e", 0.1639, 0.6326, 0.586], ["Ca", "4e", 0.3298, 0.1351, 0.9239], ["Ca", "4e", 0.4703, 0.5964, 0.2007], ["Si", "4e", 0.227, 0.194, 0.6326], ["Si", "4e", 0.3477, 0.6918, 0.8778], ["O", "4e", 0.0887, 0.2358, 0.4904], ["O", "4e", 0.2184, 0.0467, 0.67], ["O", "4e", 0.2291, 0.2187, 0.2559], ["O", "4e", 0.2209, 0.7195, 0.2599], ["O", "4e", 0.3024, 0.5447, 0.8374], ["O", "4e", 0.3612, 0.7324, 0.0242], ["O", "4e", 0.4363, 0.2292, 0.6209], ["F", "4e", 0.0748, -0.0005, 0.8968], ["F", "4e", 0.4274, 0.505, 0.6003]], "relaxed_in": "r²SCAN", "starting_structure": "a measured one from the Crystallography Open Database"}, "ground_state": {"method": "r²SCAN", "program": "dft", "energy_above_hull_meV_per_atom": 0, "magnetic_order": "none"}, "notes_on_the_results": {"notes": ["By Löwdin's projections, O3's p orbital along the axis of Vzz holds 1.65 electrons, and the two across it 1.75 each on average; O6's p orbital along the axis of Vzz holds 1.64 electrons, and the two across it 1.76 each on average; O7's p orbital along the axis of Vzz holds 1.61 electrons, and the two across it 1.79 each on average. These counts move charge from anions to cations, so they compare only between sites with like neighbours, and to about 0.03 electron. In our tests an imbalance of under 0.2 electron followed the gradient poorly.", "Where the asymmetry is near 1, Vzz's sign and axis say little."]}, "run_times": {"this_property": ["r²SCAN single point with electric field gradients (60 atoms, 48 k-points): 36 s on 16 vCPUs (AMD EPYC).", "r²SCAN single point (60 atoms, 48 k-points): 45 s on 16 vCPUs (AMD EPYC).", "Together these used 22 vCPU-minutes."]}}